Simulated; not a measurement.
{"material": "amorphous SiO₂/largely crystalline HfO₂ with an oxide layer of Te", "family": "dipole layers between amorphous silica and largely crystalline hafnia", "design": {"dopant": "Te", "codopant": null, "share": 50}, "added_cations_1e14_per_cm2": {"Te": 7.26}, "method": "Learned potentials made this structure. NEP89 quenched the two films, and PET-MAD relaxed them, and then, with every mass set to 25 u, melted the middle of the stack at 5000 K, held it at 3200 K for 4.5 ps, cooled it to 1400 K in 9 ps and then to 100 K, and relaxed it. r²SCAN at 500 eV (PAW, Γ point, dipole correction) then relaxed it for up to 12 steps, towards 0.12 eV/Å. Atoms tagged 0 stayed where the potentials put them, and those tagged 2 moved as one body. The undoped stacks' and crystalline oxides' values were calculated beforehand in the DFT code, with the same PAW files. A threshold shift is the vacuum step of a blank, which is the same stack with a layer of HfO₂, less this stack's.", "check_against_measurements": "This method missed its check: for six elements, differences between mean shifts were 0.32 V off, where 0.25 was allowed and predicting no change gives 0.44. That supports a large change's direction, and not its size. The other quantities are unchecked. No measured shift was compared for Te.", "limits": "There is no silicon channel, gate metal or fixed charge, and the layer was put at the interface by hand. The potentials have no explicit long-range electrostatics. PET-MAD's energies favour large dipoles more than r²SCAN's do, so it probably exaggerates differences between layers. The slab's free faces can set its gap. The melt's height is fixed by an assumed volume for each oxide, which the added thickness mostly repeats.", "note": "This is one small glass. Its step scatters from glass to glass by 0.6 to 1.2 V, depending on the layer, so only the mean of many is a prediction. A state's shares are as the DFT code divides it among the atoms, and another division would give other shares.", "zero_of_the_shifts": "The blank only adds HfO₂ to HfO₂, which should shift nothing, yet its vacuum step lies 0.26 ± 0.05 V from that of the stack with no layer, for an unknown cause. So the zero of these shifts is unsure by about that much, and those from the blank were mostly more negative than the measured ones.", "threshold_shift_of_all_cells_V": {"mean": -0.907, "standard_error": 0.072, "cells": 128, "mean_from_the_stack_with_no_layer": -0.642}, "r2SCAN": {"vacuum_step_hafnia_less_silica_eV": -0.493, "slab_gap_eV": 3.057, "highest_filled_state_shares": {"Si": 0.02, "O": 0.8, "Hf": 0.01, "Te": 0.17}, "lowest_empty_state_shares": {"Si": 0.02, "O": 0.45, "Hf": 0.03, "Te": 0.5}, "threshold_shift_V": -0.668, "largest_force_left_eV_per_angstrom": 0.105, "dopants": {"Te": {"effective_coordination_number": 3.21, "oxygen_bond_angstrom": 1.914, "share_of_its_oxygens_on_Si": 0.13, "share_of_its_oxygens_on_Hf": 0.65}}, "Si_O_Si_bridges": 46, "oxygens_on_one_Si": 4, "O_O_bonds": 0}, "structure_from_the_learned_potentials": {"cell_angstrom": [10.5, 10.5, 31.0], "elements": "Si Si O O Si O Si O Si Si O O O O O O Si O O Si O O Si O O O O O Si O O O O Si O O Si Si O O Si O Si Si O O Si Si O O O O O O Si O O O O O O O Si O O Si O Si Si O O Si O O O O O O Hf O Hf O O O Hf O O O O O O O Hf O O Hf O O O Hf O Hf Hf Hf Hf O Hf O Hf Hf O Hf O O O O O Hf O O Hf Hf O O Hf Hf O O O O O O O O O Hf Hf O O O Hf O Hf Hf O Te O O Te O O O Te O O O Te Te O O O O O O Te Te Te O", "tags": "010100001110000111011110010011111110011000011100010101100011100111101110222111122111211111221222111121221221211221212112212121111211122211211112111111111111111111111111", "positions_angstrom": [[4.026, 0.804, 6.468], [8.946, 8.987, 11.771], [7.85, 9.579, 5.622], [10.297, 4.492, 10.081], [6.425, 9.243, 6.379], [7.815, 1.216, 8.835], [9.622, 6.257, 6.297], [5.628, 2.714, 9.115], [4.948, 8.199, 10.584], [4.09, 9.061, 13.059], [2.424, 6.164, 11.873], [0.784, 2.546, 5.777], [5.471, 4.987, 5.828], [0.204, 5.222, 5.596], [9.85, 6.064, 7.915], [8.256, 5.944, 10.0], [6.973, 2.137, 9.842], [1.93, 9.932, 9.917], [6.724, 6.075, 7.889], [6.796, 6.249, 9.465], [1.892, 3.55, 12.153], [3.483, 4.494, 10.29], [2.311, 2.223, 11.292], [9.876, 7.841, 5.95], [8.093, 5.905, 5.787], [6.346, 7.689, 10.004], [2.8, 4.302, 5.716], [1.184, 4.244, 7.789], [1.766, 5.052, 12.844], [4.756, 9.814, 10.39], [1.598, 6.251, 9.375], [3.904, 1.817, 11.403], [8.202, 9.815, 12.914], [4.781, 4.1, 9.376], [5.837, 5.105, 10.063], [3.598, 0.368, 8.001], [8.024, 10.09, 8.745], [2.865, 6.029, 10.342], [6.477, 4.2, 14.882], [4.524, 2.376, 6.312], [1.084, 0.961, 6.08], [5.212, 10.276, 5.995], [9.383, 9.387, 6.191], [8.794, 4.598, 10.704], [1.442, 1.018, 11.978], [3.518, 3.537, 15.797], [1.238, 4.073, 6.177], [2.177, 0.593, 8.79], [4.113, 4.438, 7.968], [8.677, 6.038, 14.696], [6.049, 7.687, 5.981], [3.823, 7.26, 9.908], [2.629, 0.649, 5.599], [8.378, 9.436, 10.241], [9.229, 6.028, 13.168], [6.734, 9.429, 7.981], [9.28, 9.691, 7.796], [1.032, 0.646, 7.668], [7.972, 3.277, 10.321], [2.093, 2.012, 9.666], [2.59, 9.218, 12.462], [10.432, 10.447, 5.498], [4.257, 4.004, 6.411], [8.594, 4.793, 12.29], [2.59, 1.597, 19.136], [1.482, 9.96, 11.493], [8.956, 7.399, 12.298], [0.467, 5.274, 8.809], [4.984, 0.6, 11.386], [8.159, 0.332, 15.759], [0.062, 9.287, 11.703], [6.55, 6.152, 6.294], [5.459, 9.788, 24.69], [7.924, 8.369, 23.347], [2.909, 9.912, 24.803], [0.581, 8.074, 18.122], [0.179, 0.206, 16.007], [0.282, 1.149, 22.834], [1.682, 9.976, 19.102], [10.432, 9.939, 24.846], [9.76, 1.365, 24.493], [7.975, 3.379, 17.245], [0.124, 8.139, 22.759], [5.27, 3.215, 20.488], [9.527, 4.702, 24.36], [6.731, 5.892, 18.045], [5.573, 8.964, 17.042], [7.73, 6.76, 21.358], [2.868, 2.955, 21.271], [0.326, 4.764, 22.793], [3.02, 6.569, 24.731], [7.948, 4.517, 23.176], [4.275, 1.365, 20.845], [0.524, 3.028, 24.64], [8.393, 6.395, 24.821], [6.68, 9.973, 23.12], [10.11, 6.538, 20.164], [5.533, 8.408, 19.389], [5.272, 7.962, 22.548], [9.347, 1.661, 17.122], [5.488, 1.313, 22.884], [4.118, 8.353, 20.807], [4.163, 8.251, 24.241], [1.853, 3.024, 23.114], [8.194, 5.978, 19.57], [2.676, 8.278, 22.827], [1.565, 9.975, 23.197], [0.172, 0.859, 18.698], [4.215, 1.065, 24.494], [9.251, 8.444, 20.981], [9.517, 2.514, 15.252], [9.586, 8.044, 24.398], [0.333, 6.455, 24.702], [5.473, 10.054, 21.278], [2.754, 4.816, 22.886], [9.247, 6.028, 17.452], [5.741, 1.755, 25.502], [3.98, 4.691, 21.012], [4.586, 6.1, 19.743], [8.611, 2.975, 25.202], [6.889, 6.343, 23.303], [6.724, 2.797, 18.903], [7.999, 0.885, 23.772], [3.019, 10.121, 20.72], [4.283, 4.952, 24.395], [5.037, 6.987, 17.959], [1.988, 4.62, 19.137], [8.259, 8.409, 19.225], [2.64, 5.201, 14.213], [3.44, 3.029, 24.564], [2.868, 1.148, 15.117], [2.455, 6.512, 21.162], [2.585, 9.944, 17.255], [5.512, 6.781, 24.678], [2.693, 1.16, 22.972], [1.647, 6.479, 23.133], [7.609, 5.118, 16.258], [7.989, 10.011, 21.276], [5.972, 4.308, 25.182], [5.246, 5.084, 22.613], [6.876, 9.975, 19.584], [7.881, 1.084, 18.592], [1.482, 6.556, 19.436], [6.801, 2.822, 24.262], [5.264, 3.332, 17.658], [9.022, 0.962, 14.194], [4.254, 8.655, 14.625], [4.896, 7.954, 12.193], [4.099, 2.04, 16.822], [5.456, 1.028, 19.242], [3.464, 6.183, 16.886], [5.562, 1.57, 15.57], [1.907, 10.108, 15.525], [6.413, 1.253, 11.072], [0.475, 9.296, 20.57], [2.857, 8.076, 19.156], [6.135, 8.605, 15.317], [2.205, 5.034, 16.08], [7.933, 4.1, 19.873], [6.139, 6.778, 15.818], [0.37, 3.091, 17.586], [0.289, 5.563, 13.167], [0.957, 6.836, 15.724], [7.45, 1.931, 13.47], [0.997, 2.72, 19.325], [5.832, 2.694, 14.04], [10.016, 7.595, 16.64], [4.903, 10.477, 12.888]]}, "structure_after_r2SCAN": {"cell_angstrom": [10.5, 10.5, 31.0], "elements": "Si Si O O Si O Si O Si Si O O O O O O Si O O Si O O Si O O O O O Si O O O O Si O O Si Si O O Si O Si Si O O Si Si O O O O O O Si O O O O O O O Si O O Si O Si Si O O Si O O O O O O Hf O Hf O O O Hf O O O O O O O Hf O O Hf O O O Hf O Hf Hf Hf Hf O Hf O Hf Hf O Hf O O O O O Hf O O Hf Hf O O Hf Hf O O O O O O O O O Hf Hf O O O Hf O Hf Hf O Te O O Te O O O Te O O O Te Te O O O O O O Te Te Te O", "tags": "010100001110000111011110010011111110011000011100010101100011100111101110222111122111211111221222111121221221211221212112212121111211122211211112111111111111111111111111", "positions_angstrom": [[4.026, 0.804, 6.468], [8.934, 9.016, 11.767], [7.85, 9.579, 5.622], [10.298, 4.491, 10.079], [6.425, 9.243, 6.379], [7.815, 1.216, 8.835], [9.622, 6.257, 6.297], [5.628, 2.714, 9.115], [4.946, 8.199, 10.565], [4.084, 9.047, 13.041], [2.422, 6.179, 11.842], [0.784, 2.546, 5.777], [5.471, 4.987, 5.828], [0.204, 5.222, 5.596], [9.85, 6.064, 7.915], [8.255, 5.94, 9.992], [6.972, 2.134, 9.844], [1.929, 9.931, 9.909], [6.724, 6.075, 7.889], [6.795, 6.248, 9.466], [1.897, 3.559, 12.141], [3.48, 4.498, 10.279], [2.314, 2.224, 11.291], [9.876, 7.841, 5.95], [8.093, 5.905, 5.787], [6.348, 7.692, 9.995], [2.8, 4.302, 5.716], [1.184, 4.244, 7.789], [1.773, 5.07, 12.822], [4.747, 9.813, 10.374], [1.599, 6.259, 9.352], [3.911, 1.822, 11.391], [8.194, 9.851, 12.897], [4.782, 4.1, 9.376], [5.835, 5.105, 10.069], [3.598, 0.368, 8.001], [8.024, 10.09, 8.745], [2.867, 6.035, 10.317], [6.547, 4.302, 14.842], [4.524, 2.376, 6.312], [1.084, 0.961, 6.08], [5.212, 10.276, 5.995], [9.383, 9.387, 6.191], [8.794, 4.601, 10.705], [1.46, 1.012, 11.975], [3.649, 3.694, 15.808], [1.238, 4.073, 6.177], [2.177, 0.593, 8.79], [4.113, 4.438, 7.968], [8.71, 6.108, 14.674], [6.049, 7.687, 5.981], [3.83, 7.259, 9.876], [2.629, 0.649, 5.599], [8.367, 9.442, 10.23], [9.24, 6.061, 13.144], [6.734, 9.429, 7.981], [9.28, 9.691, 7.796], [1.032, 0.646, 7.668], [7.97, 3.273, 10.334], [2.095, 2.01, 9.663], [2.581, 9.198, 12.448], [10.432, 10.447, 5.498], [4.257, 4.004, 6.411], [8.59, 4.816, 12.286], [2.668, 1.693, 19.043], [1.48, 9.956, 11.486], [8.951, 7.422, 12.274], [0.467, 5.274, 8.809], [4.978, 0.593, 11.376], [8.19, 0.465, 15.671], [0.052, 9.308, 11.687], [6.55, 6.152, 6.294], [5.52, 9.83, 24.615], [7.986, 8.41, 23.273], [2.97, 9.953, 24.728], [0.698, 8.121, 18.031], [0.224, 0.352, 15.942], [0.343, 1.193, 22.765], [1.791, 10.068, 19.033], [10.493, 9.981, 24.771], [9.822, 1.407, 24.418], [8.06, 3.46, 17.223], [0.18, 8.172, 22.68], [5.356, 3.287, 20.416], [9.589, 4.744, 24.286], [6.819, 5.959, 18.036], [5.635, 9.045, 16.978], [7.857, 6.808, 21.276], [2.974, 2.981, 21.22], [0.389, 4.805, 22.718], [3.082, 6.611, 24.656], [8.01, 4.559, 23.102], [4.397, 1.425, 20.814], [0.585, 3.07, 24.565], [8.455, 6.436, 24.746], [6.742, 10.015, 23.045], [10.25, 6.594, 20.06], [5.656, 8.449, 19.331], [5.344, 8.004, 22.478], [9.423, 1.741, 17.062], [5.55, 1.354, 22.81], [4.229, 8.425, 20.735], [4.225, 8.293, 24.167], [1.915, 3.066, 23.039], [8.325, 5.987, 19.522], [2.738, 8.32, 22.752], [1.626, 10.016, 23.122], [0.268, 0.938, 18.631], [4.277, 1.107, 24.419], [9.372, 8.494, 20.884], [9.505, 2.646, 15.176], [9.647, 8.086, 24.323], [0.395, 6.496, 24.627], [5.578, 10.091, 21.21], [2.815, 4.858, 22.812], [9.328, 6.093, 17.388], [5.802, 1.797, 25.427], [4.027, 4.74, 20.938], [4.649, 6.166, 19.682], [8.672, 3.016, 25.127], [6.951, 6.385, 23.229], [6.835, 2.851, 18.881], [8.061, 0.926, 23.698], [3.147, 10.205, 20.618], [4.344, 4.994, 24.321], [5.103, 7.048, 17.923], [2.127, 4.647, 19.116], [8.396, 8.492, 19.118], [2.663, 5.242, 14.176], [3.501, 3.071, 24.49], [2.847, 1.35, 15.103], [2.54, 6.561, 21.085], [2.606, 10.043, 17.158], [5.573, 6.823, 24.603], [2.755, 1.202, 22.898], [1.708, 6.52, 23.058], [7.682, 5.178, 16.25], [8.097, 10.044, 21.199], [6.033, 4.349, 25.107], [5.31, 5.128, 22.536], [7.0, 10.022, 19.509], [7.99, 1.145, 18.516], [1.629, 6.608, 19.342], [6.862, 2.864, 24.188], [5.4, 3.398, 17.604], [9.01, 1.124, 14.112], [4.283, 8.649, 14.605], [4.888, 7.942, 12.171], [4.195, 2.16, 16.78], [5.582, 1.091, 19.205], [3.45, 6.266, 16.89], [5.563, 1.706, 15.451], [1.936, 10.28, 15.444], [6.408, 1.237, 11.06], [0.606, 9.362, 20.508], [2.975, 8.156, 19.074], [6.16, 8.626, 15.266], [2.242, 5.1, 16.039], [8.061, 4.123, 19.858], [6.157, 6.826, 15.809], [0.417, 3.197, 17.562], [0.294, 5.576, 13.13], [0.992, 6.865, 15.652], [7.403, 2.034, 13.397], [1.085, 2.788, 19.27], [5.832, 2.866, 13.967], [10.095, 7.66, 16.591], [4.887, 10.467, 12.871]]}, "run_times": ["melt and quench of 2 cells with the learned potential PET-MAD, 64 runs (168 atoms): 2,813 to 6,024 s each on 4 vCPUs (AMD EPYC, Intel Xeon).", "r²SCAN relaxation, 128 runs (168 atoms): 122 to 810 s each on 16 vCPUs (AMD EPYC, Intel Xeon).", "HSE06 single point, 4 runs (168 atoms): 427 to 714 s each on 16 vCPUs (AMD EPYC, Intel Xeon)."]}